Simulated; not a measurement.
{"material": "amorphous SiO₂/largely crystalline HfO₂ with an oxide layer of 75% Sm and 25% Rb", "family": "dipole layers between amorphous silica and largely crystalline hafnia", "design": {"dopant": "Rb", "codopant": "Sm", "share": 75}, "added_cations_1e14_per_cm2": {"Rb": 1.81, "Sm": 5.44}, "method": "Learned potentials made this structure. NEP89 quenched the two films, and PET-MAD relaxed them, and then, with every mass set to 25 u, melted the middle of the stack at 5000 K, held it at 3200 K for 4.5 ps, cooled it to 1400 K in 9 ps and then to 100 K, and relaxed it. r²SCAN in our DFT code at 500 eV (PAW, Γ point, dipole correction) then relaxed it for up to 12 steps, towards 0.12 eV/Å. Atoms tagged 0 stayed where the potentials put them, and those tagged 2 moved as one body. The undoped stacks' and crystalline oxides' values were calculated beforehand in our DFT code, with the same PAW files. A threshold shift is the vacuum step of a blank, which is the same stack with a layer of HfO₂, less this stack's. The learned potential is poor for open 4f shells, so it melted Y in place of Sm, and only the DFT relaxation tells the two apart. There Sm is trivalent, with its 4f electrons held in the core, so their levels are left out of the gap.", "check_against_measurements": "This method missed its check: for six elements, differences between mean shifts were 0.32 V off, where 0.25 was allowed and predicting no change gives 0.44. That supports a large change's direction, and not its size. The other quantities are unchecked. No measured shift was compared for Rb. No measured shift was compared for Sm.", "limits": "There is no silicon channel, gate metal or fixed charge, and the layer was put at the interface by hand. The potentials have no explicit long-range electrostatics. PET-MAD's energies favour large dipoles more than r²SCAN's do, so it probably exaggerates differences between layers. The slab's free faces can set its gap. The melt's height is fixed by an assumed volume for each oxide, which the added thickness mostly repeats.", "note": "This is one small glass. Its step scatters from glass to glass by 0.6 to 1.2 V, depending on the layer, so only the mean of many is a prediction. A state's shares are as our DFT code divides it among the atoms, and another division would give other shares.", "caution": "Some of these results are doubtful; see the notes after them.", "zero_of_the_shifts": "The blank only adds HfO₂ to HfO₂, which should shift nothing, yet its vacuum step lies 0.26 ± 0.05 V from that of the stack with no layer, for an unknown cause. So the zero of these shifts is unsure by about that much, and those from the blank were mostly more negative than the measured ones.", "threshold_shift_of_all_cells_V": {"mean": -0.799, "standard_error": 0.088, "cells": 126, "mean_from_the_stack_with_no_layer": -0.53}, "r2SCAN": {"vacuum_step_hafnia_less_silica_eV": -0.562, "slab_gap_eV": 4.213, "highest_filled_state_shares": {"Si": 0.0, "O": 0.95, "Hf": 0.04, "Sm": 0.0, "Rb": 0.0}, "lowest_empty_state_shares": {"Si": 0.0, "O": 0.45, "Hf": 0.54, "Sm": 0.01, "Rb": 0.0}, "threshold_shift_V": -1.279, "largest_force_left_eV_per_angstrom": 0.287, "dopants": {"Rb": {"effective_coordination_number": 5.96, "oxygen_bond_angstrom": 2.904, "share_of_its_oxygens_on_Si": 0.5, "share_of_its_oxygens_on_Hf": 0.5}, "Sm": {"effective_coordination_number": 5.07, "oxygen_bond_angstrom": 2.315, "share_of_its_oxygens_on_Si": 0.36, "share_of_its_oxygens_on_Hf": 0.72}}, "Si_O_Si_bridges": 43, "oxygens_on_one_Si": 10, "O_O_bonds": 0}, "structure_from_the_learned_potentials": {"cell_angstrom": [10.5, 10.5, 30.0], "elements": "Si O O O O Si Si O O O Si O Si O O Si Si O Si Si O O O O O O O Si O O Si O O O O O O O Si O Si Si O O Si O Si O O O O Si O O O O Si O O O Si O O Si O O Si O O Si Si Si O O O O Hf O O Hf Hf O O O O O Hf O O O O O Hf O O O Hf O O O O O O Hf O O Hf Hf Hf O O O O O Hf O O Hf Hf Hf O O Hf O O Hf O O O O Hf Hf O O Hf O Hf O Hf Hf O Hf Hf O Sm O O O O O Sm Rb Sm O Sm Sm O O O Sm Rb O", "tags": "111110100100100011010101010011010011110010011010100100100001111001011011112111211211121112121122212211112122121221111112222221212122112222122222111111111111111111", "positions_angstrom": [[6.125, 2.504, 12.519], [8.511, 6.637, 13.165], [4.298, 7.55, 12.418], [0.527, 6.075, 14.128], [6.553, 3.781, 13.273], [1.683, 9.349, 6.214], [9.351, 6.529, 9.908], [3.358, 4.165, 8.81], [4.925, 0.256, 5.972], [8.791, 7.7, 10.836], [9.61, 0.079, 6.398], [5.833, 0.377, 8.438], [4.129, 0.427, 12.838], [0.012, 7.313, 9.09], [5.95, 8.423, 5.642], [5.747, 9.278, 8.708], [7.696, 1.893, 10.235], [4.586, 1.985, 12.92], [7.364, 8.308, 6.486], [6.95, 10.384, 12.08], [2.105, 6.207, 8.057], [0.696, 2.968, 11.508], [8.967, 1.576, 6.22], [1.439, 9.332, 15.281], [4.511, 8.769, 7.763], [5.41, 8.648, 10.132], [7.072, 8.589, 8.07], [4.584, 9.181, 6.169], [0.392, 10.303, 12.81], [1.563, 8.27, 11.668], [1.116, 0.447, 8.519], [5.341, 10.172, 12.075], [8.209, 4.13, 6.91], [3.106, 8.949, 5.491], [9.577, 4.169, 13.169], [2.633, 4.035, 12.928], [7.653, 0.282, 10.647], [7.438, 8.946, 12.681], [8.014, 2.541, 7.142], [8.266, 6.064, 8.811], [9.467, 5.597, 13.967], [0.682, 6.831, 7.686], [0.907, 7.991, 6.607], [2.792, 0.167, 12.012], [7.756, 7.476, 12.035], [1.533, 2.036, 8.504], [0.588, 10.482, 14.417], [8.243, 2.182, 8.714], [1.918, 5.042, 10.732], [2.145, 10.183, 7.526], [6.48, 2.259, 6.735], [1.438, 9.859, 11.589], [10.131, 0.107, 7.956], [10.202, 5.732, 7.03], [7.115, 1.197, 13.024], [7.892, 6.78, 6.317], [8.597, 5.654, 7.261], [3.987, 2.076, 7.544], [8.492, 9.428, 6.079], [9.758, 5.194, 10.758], [2.216, 3.506, 11.447], [3.917, 6.428, 10.06], [8.762, 2.697, 11.126], [5.31, 1.259, 7.176], [0.48, 10.253, 5.52], [3.084, 2.51, 10.466], [3.064, 2.584, 8.742], [1.116, 10.41, 10.067], [6.447, 6.714, 11.431], [2.675, 5.5, 9.377], [4.974, 7.312, 10.97], [9.801, 3.788, 11.604], [0.59, 2.142, 20.327], [2.041, 3.606, 18.681], [1.898, 9.283, 22.695], [9.719, 0.139, 15.258], [8.412, 6.79, 16.784], [9.121, 0.091, 18.86], [8.896, 9.283, 22.694], [5.985, 8.561, 17.964], [1.652, 6.613, 20.264], [3.648, 8.957, 24.508], [6.623, 8.12, 20.091], [0.621, 4.84, 20.652], [6.654, 7.707, 16.096], [1.893, 1.311, 22.494], [0.158, 4.388, 18.362], [0.19, 8.013, 20.088], [8.676, 5.454, 18.232], [5.397, 4.032, 22.694], [5.881, 3.786, 17.85], [8.898, 4.035, 22.697], [5.145, 6.751, 20.357], [5.622, 10.429, 18.661], [3.646, 1.264, 24.448], [0.146, 6.516, 24.459], [3.648, 10.396, 22.977], [10.156, 7.556, 16.468], [7.147, 6.515, 24.453], [1.898, 4.035, 22.692], [7.431, 10.47, 20.886], [7.085, 2.385, 20.216], [3.742, 0.044, 20.906], [5.45, 1.013, 20.273], [0.15, 3.705, 24.507], [8.175, 8.422, 18.116], [5.396, 7.811, 24.084], [0.146, 10.398, 22.978], [3.905, 3.351, 17.833], [7.146, 3.706, 24.509], [0.549, 4.234, 16.424], [0.146, 8.959, 24.507], [8.894, 1.312, 22.497], [3.454, 5.197, 20.822], [2.936, 10.449, 16.238], [5.18, 6.788, 18.388], [4.331, 9.067, 16.646], [7.299, 4.104, 19.183], [8.659, 8.966, 20.114], [8.896, 7.812, 24.085], [8.898, 6.563, 22.5], [3.648, 6.515, 24.456], [5.396, 2.56, 24.083], [5.394, 1.31, 22.497], [0.146, 1.265, 24.45], [2.16, 3.209, 20.64], [7.145, 8.956, 24.508], [10.331, 10.327, 20.953], [5.394, 6.558, 22.5], [3.247, 4.587, 16.397], [8.897, 2.56, 24.083], [1.896, 7.812, 24.088], [1.732, 10.163, 17.881], [6.681, 5.286, 20.645], [0.147, 5.15, 22.985], [5.398, 9.282, 22.692], [3.648, 5.149, 22.982], [7.148, 1.264, 24.454], [9.122, 1.508, 20.299], [7.147, 5.147, 22.982], [1.896, 6.563, 22.503], [1.897, 2.56, 24.08], [7.148, 10.398, 22.981], [3.647, 3.706, 24.508], [2.293, 6.58, 12.723], [4.035, 10.266, 14.33], [1.588, 1.241, 14.802], [6.27, 2.449, 10.837], [8.639, 5.398, 15.335], [3.201, 6.93, 14.728], [1.613, 6.431, 16.158], [8.31, 2.52, 15.255], [1.871, 9.812, 20.076], [4.025, 2.477, 19.802], [10.161, 9.632, 17.118], [2.111, 3.302, 15.051], [3.498, 1.887, 16.577], [1.274, 6.142, 18.343], [3.235, 7.85, 20.207], [4.88, 8.239, 14.62], [5.657, 5.094, 15.222], [9.131, 3.084, 18.9]]}, "structure_after_r2SCAN": {"cell_angstrom": [10.5, 10.5, 30.0], "elements": "Si O O O O Si Si O O O Si O Si O O Si Si O Si Si O O O O O O O Si O O Si O O O O O O O Si O Si Si O O Si O Si O O O O Si O O O O Si O O O Si O O Si O O Si O O Si Si Si O O O O Hf O O Hf Hf O O O O O Hf O O O O O Hf O O O Hf O O O O O O Hf O O Hf Hf Hf O O O O O Hf O O Hf Hf Hf O O Hf O O Hf O O O O Hf Hf O O Hf O Hf O Hf Hf O Hf Hf O Sm O O O O O Sm Rb Sm O Sm Sm O O O Sm Rb O", "tags": "111110100100100011010101010011010011110010011010100100100001111001011011112111211211121112121122212211112122121221111112222221212122112222122222111111111111111111", "positions_angstrom": [[6.002, 2.656, 12.364], [8.594, 6.787, 13.082], [4.123, 7.551, 12.316], [0.326, 5.966, 14.387], [6.406, 3.964, 13.078], [1.683, 9.349, 6.214], [9.312, 6.594, 9.915], [3.358, 4.165, 8.81], [4.925, 0.256, 5.972], [8.679, 7.805, 10.744], [9.61, 0.079, 6.398], [5.833, 0.377, 8.438], [3.967, 0.608, 12.829], [0.012, 7.313, 9.09], [5.95, 8.423, 5.642], [5.747, 9.278, 8.708], [7.62, 1.949, 10.21], [4.47, 2.128, 12.728], [7.364, 8.308, 6.486], [6.811, 10.474, 12.105], [2.105, 6.207, 8.057], [0.564, 3.025, 11.489], [8.967, 1.576, 6.22], [1.023, 9.41, 15.022], [4.511, 8.769, 7.763], [5.383, 8.696, 10.151], [7.072, 8.589, 8.07], [4.584, 9.181, 6.169], [0.121, 10.423, 12.573], [1.376, 8.326, 11.636], [1.116, 0.447, 8.519], [5.199, 10.186, 12.26], [8.209, 4.13, 6.91], [3.106, 8.949, 5.491], [9.472, 4.212, 13.226], [2.467, 4.094, 12.885], [7.512, 0.351, 10.662], [7.366, 9.047, 12.656], [8.014, 2.541, 7.142], [8.266, 6.064, 8.811], [9.242, 5.65, 14.039], [0.682, 6.831, 7.686], [0.907, 7.991, 6.607], [2.657, 0.193, 12.026], [7.717, 7.587, 12.01], [1.533, 2.036, 8.504], [0.191, 10.592, 14.186], [8.243, 2.182, 8.714], [1.827, 5.039, 10.65], [2.145, 10.183, 7.526], [6.48, 2.259, 6.735], [1.302, 9.907, 11.548], [10.131, 0.107, 7.956], [10.202, 5.732, 7.03], [6.948, 1.354, 12.951], [7.892, 6.78, 6.317], [8.597, 5.654, 7.261], [3.987, 2.076, 7.544], [8.492, 9.428, 6.079], [9.687, 5.295, 10.844], [2.102, 3.526, 11.417], [3.938, 6.411, 9.999], [8.626, 2.79, 11.14], [5.31, 1.259, 7.176], [0.48, 10.253, 5.52], [2.992, 2.522, 10.465], [3.064, 2.584, 8.742], [1.106, 10.422, 10.025], [6.392, 6.784, 11.489], [2.675, 5.5, 9.377], [4.923, 7.329, 10.951], [9.68, 3.857, 11.639], [-0.176, 2.393, 19.957], [1.393, 3.904, 18.587], [1.119, 9.481, 22.481], [9.256, 0.298, 14.889], [7.9, 6.932, 16.677], [8.312, 0.297, 18.662], [8.118, 9.481, 22.48], [5.316, 8.67, 17.82], [0.819, 6.763, 20.038], [2.869, 9.155, 24.294], [5.827, 8.294, 19.875], [-0.181, 5.022, 20.538], [6.144, 7.808, 15.985], [1.115, 1.508, 22.28], [-0.598, 4.376, 18.27], [-0.616, 8.198, 19.897], [7.999, 5.595, 18.13], [4.618, 4.229, 22.48], [5.176, 4.005, 17.644], [8.119, 4.233, 22.483], [4.335, 6.906, 20.158], [4.915, 10.585, 18.42], [2.868, 1.462, 24.234], [-0.633, 6.714, 24.244], [2.87, 10.594, 22.763], [9.598, 7.78, 16.31], [6.368, 6.713, 24.239], [1.119, 4.233, 22.478], [6.645, 10.656, 20.68], [6.284, 2.585, 20.052], [3.021, 0.21, 20.699], [4.723, 1.166, 20.054], [-0.629, 3.903, 24.293], [7.524, 8.551, 17.988], [4.618, 8.008, 23.87], [-0.633, 10.596, 22.764], [3.194, 3.609, 17.704], [6.367, 3.903, 24.295], [-0.386, 3.781, 16.456], [-0.633, 9.156, 24.293], [8.116, 1.509, 22.283], [2.693, 5.381, 20.627], [2.434, 10.66, 16.054], [4.39, 6.931, 18.19], [3.667, 9.114, 16.493], [6.54, 4.302, 19.008], [7.93, 9.15, 19.94], [8.118, 8.009, 23.87], [8.119, 6.76, 22.286], [2.87, 6.713, 24.242], [4.618, 2.757, 23.869], [4.616, 1.508, 22.283], [-0.632, 1.463, 24.236], [1.44, 3.365, 20.474], [6.366, 9.154, 24.294], [9.539, 10.552, 20.742], [4.616, 6.756, 22.286], [2.485, 4.868, 16.304], [8.118, 2.758, 23.869], [1.117, 8.01, 23.874], [1.105, 10.28, 17.595], [5.897, 5.484, 20.455], [-0.631, 5.348, 22.771], [4.619, 9.479, 22.478], [2.869, 5.346, 22.768], [6.369, 1.462, 24.24], [8.302, 1.696, 20.095], [6.369, 5.345, 22.768], [1.117, 6.76, 22.289], [1.118, 2.758, 23.866], [6.37, 10.596, 22.766], [2.868, 3.904, 24.294], [2.062, 6.568, 12.693], [3.793, 10.631, 14.365], [1.188, 1.322, 14.62], [6.168, 2.541, 10.691], [8.185, 5.525, 15.241], [2.944, 7.124, 14.608], [1.397, 7.054, 16.219], [7.73, 2.673, 15.373], [1.121, 10.014, 19.846], [3.299, 2.654, 19.642], [9.455, 9.908, 16.898], [1.242, 3.567, 14.968], [2.834, 2.108, 16.524], [0.452, 6.236, 18.164], [2.414, 7.994, 19.923], [4.626, 8.477, 14.418], [5.001, 5.054, 14.948], [8.265, 3.197, 18.694]]}, "notes_on_the_results": {"known_limit": "Where our DFT code holds a lanthanide's 4f shell in the core, it uses pslibrary's PAW files with an added f projector. That projector was set by agreement with VASP, so a repeat in VASP isn't wholly independent. "}, "run_times": ["melt and quench of 2 cells with the learned potential PET-MAD, 64 runs (162 atoms): 2,104 to 6,999 s each on 4 vCPUs (AMD EPYC, Intel Xeon).", "r²SCAN relaxation in our DFT code, 127 runs (162 atoms): 196 to 1,359 s each on 16 vCPUs (AMD EPYC, Intel Xeon).", "HSE06 single point in our DFT code, 4 runs (162 atoms): 490 to 1,117 s each on 16 vCPUs (AMD EPYC, Intel Xeon)."]}